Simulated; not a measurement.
{"formula": "MgPd5As", "space_group": "P4/mmm", "property": "surface energy and work function", "of": {"face": "(1 0 0)", "termination": "half a plane of MgPd2, with Pd3As at 1.99 Å beneath it as cut"}, "method": {"name": "r²SCAN on a slab", "program": "dft", "known_error": "In our r²SCAN tests, work functions were 0.2 eV too low on average and up to 0.7 (37 faces of 16 crystals), and five elements' mean surface energies within 21% of measurement; compounds' are untested."}, "notes": ["The surface stress is rough: in our test on one face of a metal, it went from 0.8 to 1.9 N/m with the mesh and the thickness.", "The cut leaves half of one plane on each side, and a face that ends in a whole plane can have very different values.", "The cut breaks 25.2 Pd–Pd (2.81 to 3.00 Å), 14.4 Mg–Pd (2.81 Å) and 7.2 Pd–As (2.49 Å) bonds per nm², for the two new faces together.", "The slab is bare and stoichiometric. A learned potential (PET-OMat) chose its cut and starting positions, from which r²SCAN relaxed it. A reconstruction may have been missed, and no other thickness was tried."], "values": {"surface_energy_J_per_m2": 1.54, "work_function_eV": 4.46, "tensile_surface_stress_averaged_over_directions_N_per_m": 1.0, "outer_atoms_move_out_from_slab_middle_A": {"Mg": -0.23, "Pd": -0.09}}, "structure": {"cell": {"a": 3.972, "c": 6.982}, "sites": [["Mg", "1a", 0, 0, 0], ["Pd", "1c", 0.5, 0.5, 0], ["Pd", "4i", 0, 0.5, 0.285], ["As", "1d", 0.5, 0.5, 0.5]], "relaxed_in": "r²SCAN", "starting_structure": "a calculated one from the Alexandria database", "slab": {"atoms": 56, "thickness_A": 15.9, "surface_cell": {"a": 3.97, "b": 13.96, "gamma": 90.0}}}, "ground_state": {"method": "r²SCAN", "program": "dft", "energy_above_hull_meV_per_atom": 0, "magnetic_order": "none"}, "notes_on_the_results": {"notes": ["Another cut of this face gives 1.5 J/m², as the mean of its two sides."]}, "run_times": {"this_property": ["The learned potential PET-OMat, first guess at the structure, which DFT may not use (7 atoms): 11 s on 4 vCPUs (AMD EPYC).", "The learned potential PET-OMat, screening and relaxations of candidate slabs, 3 runs (at most 112 atoms): from 33 s (1 face) to 2.5 min (13 faces) on 16 vCPUs, summing to 3.7 min.", "r²SCAN relaxation in a fixed cell, 5 runs (cell with vacuum): from 12 s (14 atoms, 100 k-points, 4 steps) to 86 s (56 atoms, 30 k-points, 4 steps) on 16 vCPUs (AMD EPYC), summing to 3.5 min.", "r²SCAN single point, 6 runs: from 18 s (28 atoms, 100 k-points, cell with vacuum) to 89 s (56 atoms, 56 k-points, cell with vacuum) on 16 vCPUs (AMD EPYC), summing to 4.3 min.", "r²SCAN single point, 4 runs: from 30 s (7 atoms, 1,960 k-points) to 71 s (7 atoms, 2,100 k-points) on 4 vCPUs (AMD EPYC), summing to 3.5 min.", "Together these used 3.3 vCPU-hours.", "These runs were for 5 cuts of its faces together."]}}